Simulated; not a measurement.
{"material": "amorphous In₇₉Zn₁₄Ga₇ oxide", "family": "amorphous oxide semiconductors", "design": {"base": "In", "second": "Zn", "second_percent": 14, "third": "Ga", "third_percent": 7, "fourth": null, "fourth_percent": 0}, "nominal_atomic_percent": {"Ga": 2.88, "In": 32.51, "O": 58.85, "Zn": 5.76}, "method": "One cell of this glass, which learned potentials quenched from the melt and DFT then relaxed. One cell's values scatter about the glass's. Springs kept the hot anions from pairing. So fast a quench leaves more disorder than a real glass has, and the composition may really crystallise or unmix. VASP then calculated the cells in r²SCAN+rVV10 at one k-point, without spin. A cell counts as relaxed if no force is over 0.15 eV/Å. A learned potential proposes how the ions follow a strain or a field, and directions in which it slides are pinned. That can leave one cell's modulus a fifth too high. The moduli are Voigt's averages, an upper bound. Neighbours are counted within 1.32 times the cation's usual distance to its three nearest anions, and their means are over the cations. The mean bond length averages each kind of bond's median. The formation energy is from the elements' crystals and molecules, whose runs had their own cutoff and k-meshes, with no correction. The electrons' responses are plain r²SCAN's. ε∞ is from our DFT code, by perturbation theory on a 3×3×3 mesh, with the cells as VASP had relaxed them. The ions' part of κ is VASP's, with Born charges from a finite field at one k-point. The spectrum is VASP's, of independent electrons on a 3×3×3 mesh, with the empty bands raised by HSE06's shift. Tauc's line is fitted where α is 30,000 to 200,000 per cm, and no gap is given where it ends well below the cells' lowest transitions. The index is at 633 nm, from our DFT code's ε∞, with that spectrum's dispersion.", "check_against_measurements": {"summary": "Against measurements on dense films and bulk glasses of oxides and oxynitrides, this method's mean error, and its root-mean-square error in a change, were: density 1% low and 5% (45 cases); Young's modulus 18% low and 21% (29 cases); index 1% high and 3% (34 cases); dielectric constant κ 3% low and 37% (76 cases); Tauc gap 13% low and 23% (31 cases, and 1 with no value). Over amorphous materials of all sorts, they were 1% high and 2% for 50 bond lengths, and 1% high and 13% for 53 coordination numbers. No formation energy or thermal conductivity was compared. Those cases had ε∞ from VASP's finite field at one k-point, so the index and κ with our DFT code's ε∞ haven't been compared with measurements.", "properties": {"density": {"bar": "met", "least_change_taken_as_resolved": "12%"}, "Young's modulus": {"bar": "missed, with an error in a change of 21% (23% among films), against a bar of 11% and 64% for predicting no change", "least_change_taken_as_resolved": "26%"}, "refractive index": {"bar": "missed, with an error in a change of 4.1% among films, against a bar of 3.5% and 19% for predicting no change", "least_change_taken_as_resolved": "7%"}, "dielectric constant κ": {"bar": "missed, with an error in a change of 37% (45% among films), against a bar of 15% and 90% for predicting no change", "least_change_taken_as_resolved": "57%"}, "mean bond length": {"bar": "missed, with an error in a change of 2.7% among films, against a bar of 2% and 22% for predicting no change", "least_change_taken_as_resolved": "4%"}, "mean coordination number": {"bar": "missed, with an error in a change of 13% (15% among films), against a bar of 10% and 69% for predicting no change", "least_change_taken_as_resolved": "17%"}}}, "atoms_in_the_cell": {"Ga": 3, "In": 33, "O": 60, "Zn": 6}, "density_g_per_cm3": 6.761, "youngs_modulus_gpa": 112.313, "mean_coordination": 5.429, "mean_bond_length_angstrom": 2.134, "formation_energy_ev_per_atom": -1.773, "static_dielectric_constant": 16.883, "refractive_index": 2.213, "bulk_modulus_gpa": 108.516, "shear_modulus_gpa": 42.302, "electronic_dielectric_constant": 4.546, "hse06_gap_between_levels_at_gamma_ev": 1.945, "failures": [], "structure_from_the_learned_potential": {"cubic_cell_side_angstrom": 10.997, "positions_angstrom": {"Ga": [[3.297, 7.449, 3.256], [0.513, 9.87, 10.093], [2.298, 7.911, 8.483]], "In": [[7.153, 7.628, 2.151], [9.398, 9.153, 4.412], [10.951, 3.949, 6.182], [3.71, 10.802, 9.506], [0.757, 2.005, 8.829], [2.808, 1.819, 6.396], [0.671, 7.306, 5.778], [7.087, 10.349, 10.334], [2.445, 4.677, 9.697], [10.544, 1.821, 3.68], [9.862, 1.036, 0.522], [10.154, 5.879, 2.81], [8.796, 8.403, 8.094], [4.558, 7.597, 10.827], [4.452, 10.224, 1.882], [1.014, 9.548, 2.479], [3.247, 9.564, 5.569], [7.368, 5.92, 10.525], [5.356, 2.717, 9.682], [6.174, 0.401, 7.137], [2.392, 1.698, 0.994], [7.419, 10.903, 2.881], [3.132, 4.951, 6.775], [8.509, 6.052, 5.681], [5.536, 5.28, 4.736], [6.29, 8.595, 5.049], [4.778, 2.033, 3.979], [4.729, 4.612, 1.641], [8.577, 2.777, 9.192], [10.546, 0.146, 6.307], [7.819, 2.937, 4.889], [9.564, 8.177, 0.418], [2.179, 4.164, 3.699]], "O": [[6.285, 1.661, 5.513], [10.227, 3.629, 8.197], [7.012, 6.764, 4.118], [1.877, 8.638, 6.847], [0.207, 7.618, 1.702], [9.99, 7.173, 4.444], [8.459, 1.882, 3.082], [3.786, 5.659, 3.315], [10.064, 9.146, 6.483], [5.853, 6.368, 1.066], [8.689, 6.272, 1.378], [5.84, 6.821, 9.259], [5.162, 9.591, 6.562], [1.237, 0.674, 7.241], [4.251, 1.051, 7.894], [7.692, 10.213, 4.928], [2.528, 10.924, 2.076], [9.035, 6.794, 9.519], [10.832, 10.167, 0.842], [3.379, 8.27, 1.615], [3.273, 5.83, 0.255], [1.805, 3.386, 7.491], [4.312, 8.06, 4.618], [7.118, 4.537, 6.108], [10.866, 10.697, 4.11], [9.5, 4.44, 4.492], [4.841, 6.072, 6.519], [4.106, 1.44, 10.778], [9.145, 3.121, 0.292], [6.892, 1.419, 9.0], [7.1, 9.766, 8.358], [7.848, 0.57, 0.816], [3.437, 0.512, 4.912], [1.545, 5.422, 5.354], [6.006, 9.228, 2.885], [1.376, 8.242, 10.038], [8.741, 9.136, 2.46], [5.597, 0.889, 2.494], [1.783, 8.344, 4.059], [5.086, 9.819, 10.911], [1.699, 0.237, 9.936], [6.083, 3.75, 3.418], [3.876, 8.703, 8.962], [2.124, 6.135, 8.187], [10.3, 6.075, 6.924], [4.255, 4.161, 8.658], [3.395, 3.022, 2.367], [9.806, 9.406, 9.607], [9.62, 1.926, 5.752], [0.763, 4.765, 2.254], [3.759, 3.475, 5.277], [7.458, 7.594, 6.695], [0.314, 1.942, 1.742], [9.952, 1.142, 9.419], [6.105, 3.575, 0.491], [0.497, 5.398, 10.425], [1.071, 2.703, 4.78], [7.173, 4.32, 9.12], [1.547, 2.969, 10.527], [7.499, 8.437, 0.142]], "Zn": [[0.005, 3.874, 0.622], [1.475, 6.756, 0.515], [5.692, 8.264, 7.97], [7.466, 2.659, 1.469], [5.956, 5.24, 7.9], [10.399, 5.569, 8.848]]}}, "structure_relaxed_by_dft": {"cubic_cell_side_angstrom": 10.953, "positions_angstrom": {"Ga": [[3.239, 7.419, 3.237], [0.512, 9.86, 10.065], [2.274, 7.904, 8.468]], "In": [[7.149, 7.623, 2.132], [9.331, 9.125, 4.449], [10.921, 3.936, 6.177], [3.733, 10.773, 9.451], [0.783, 1.983, 8.798], [2.823, 1.835, 6.362], [0.649, 7.284, 5.786], [7.068, 10.34, 10.28], [2.418, 4.667, 9.643], [10.525, 1.804, 3.701], [9.808, 1.061, 0.558], [10.124, 5.87, 2.804], [8.726, 8.299, 8.076], [4.57, 7.575, 10.778], [4.419, 10.179, 1.888], [0.952, 9.522, 2.48], [3.201, 9.555, 5.551], [7.294, 5.697, 10.536], [5.353, 2.715, 9.562], [6.197, 0.354, 7.058], [2.384, 1.689, 0.979], [7.392, 10.864, 2.885], [3.136, 4.964, 6.746], [8.466, 6.015, 5.641], [5.503, 5.251, 4.68], [6.229, 8.546, 5.032], [4.767, 2.038, 3.935], [4.69, 4.605, 1.602], [8.563, 2.714, 9.125], [10.502, 0.126, 6.349], [7.806, 2.912, 4.871], [9.536, 8.046, 0.334], [2.17, 4.149, 3.685]], "O": [[6.255, 1.667, 5.477], [10.21, 3.596, 8.18], [6.98, 6.733, 4.087], [1.838, 8.645, 6.835], [0.182, 7.59, 1.696], [9.931, 7.141, 4.444], [8.45, 1.857, 3.085], [3.761, 5.636, 3.292], [10.012, 9.083, 6.49], [5.825, 6.364, 1.089], [8.64, 6.205, 1.381], [5.848, 6.747, 9.247], [5.106, 9.55, 6.542], [1.279, 0.654, 7.212], [4.281, 1.08, 7.849], [7.618, 10.188, 4.976], [2.496, 10.872, 2.065], [8.926, 6.692, 9.522], [10.758, 10.148, 0.838], [3.337, 8.224, 1.582], [3.282, 5.789, 0.242], [1.817, 3.383, 7.471], [4.256, 8.063, 4.58], [7.068, 4.511, 6.052], [10.83, 10.652, 4.14], [9.487, 4.394, 4.479], [4.825, 6.108, 6.459], [4.109, 1.484, 10.713], [9.094, 3.139, 0.265], [6.889, 1.361, 8.952], [7.074, 9.692, 8.314], [7.796, 0.619, 0.82], [3.438, 0.533, 4.866], [1.528, 5.409, 5.335], [5.977, 9.202, 2.886], [1.403, 8.235, 10.052], [8.716, 9.131, 2.498], [5.586, 0.904, 2.448], [1.724, 8.302, 4.047], [5.068, 9.796, 10.874], [1.729, 0.254, 9.916], [6.089, 3.729, 3.336], [3.881, 8.66, 8.922], [2.083, 6.132, 8.136], [10.224, 6.058, 6.923], [4.231, 4.183, 8.599], [3.386, 3.012, 2.344], [9.806, 9.299, 9.52], [9.584, 1.908, 5.784], [0.783, 4.776, 2.238], [3.781, 3.501, 5.241], [7.394, 7.53, 6.664], [0.32, 1.953, 1.762], [9.942, 1.085, 9.392], [6.123, 3.663, 0.416], [0.5, 5.415, 10.4], [1.1, 2.683, 4.79], [7.14, 4.222, 8.988], [1.528, 2.97, 10.49], [7.494, 8.471, 0.169]], "Zn": [[10.949, 3.875, 0.623], [1.515, 6.743, 0.562], [5.659, 8.187, 7.93], [7.379, 2.645, 1.485], [5.958, 5.247, 7.819], [10.339, 5.529, 8.837]]}}, "run_times": ["r²SCAN response to a field in our DFT code, 4 runs (100 to 102 atoms): 28 to 34 s each on one H100."]}